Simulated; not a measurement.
{"formula": "Ba2In2Sn2As", "space_group": "C2/m", "property": "relaxed structure and formation energy", "method": {"name": "r²SCAN", "program": "dft", "known_error": "On alloys and other crystals with few anions or none in our tests, it missed measured formation enthalpies by 0.05 eV per atom and volumes by 1.5% on average. Its competing phases and elements may have used any of our builds. Put on one zero, their energies agreed within 0.13 meV per atom in nine of ten, but about one magnetic run in fifty ended in another state."}, "notes": ["A learned potential took the relaxation's first steps, and DFT finished it. No distortion of lower symmetry was looked for, except any that an order of spins or orbitals brings, so the crystal may be unstable against one.", "The values with spin–orbit coupling rest on a further run, with no atom moved. All the others leave it out.", "The hull is built from a list of measured and predicted phases of these elements, in the same method. Most of those were relaxed by a learned potential and then loosely by DFT, which in a few left the potential's cell as it was.", "The states at the Fermi level are averaged over about 0.1 eV.", "Our list of phases has no other structure of this formula, so none was compared.", "r²SCAN puts grey tin, the reference for Sn, about 0.1 eV per atom too far below white tin, the metal (against the real difference in Mehl et al., arXiv:2010.07168). So a metal's formation energy can be about 0.1 eV too high for each Sn atom, as our fit to measured intermetallics also finds, with a wide scatter. That changes its energy above the hull only where elemental Sn is a competing phase."], "structure": {"cell": {"a": 13.242, "b": 4.347, "c": 8.409, "beta": 107.59}, "sites": [["Ba", "4i", 0.4982, 0, 0.2747], ["In", "4i", 0.2128, 0, 0.1274], ["Sn", "4i", 0.2024, 0, 0.5754], ["As", "2a", 0, 0, 0]], "relaxed_in": "r²SCAN", "before_relaxation": {"source": "a calculated one from the Alexandria database", "space_group": "C2/m", "cell": {"a": 13.305, "b": 4.38, "c": 8.48, "beta": 107.24}, "sites": [["Ba", "4i", 0.4999, 0, 0.2736], ["In", "4i", 0.2141, 0, 0.1292], ["Sn", "4i", 0.2004, 0, 0.5727], ["As", "2a", 0, 0, 0]]}}, "values": {"formation_energy_eV_per_atom": -0.635, "energy_above_hull_meV_per_atom": 116, "cohesive_energy_eV_per_atom": 3.24, "band_gap_eV": 0.0, "states_at_fermi_level_per_eV_per_atom": 0.22, "unenhanced_sommerfeld_coefficient_mJ_per_K2_per_mol_of_atoms": 0.51, "density_g_per_cm3": 5.88, "volume_Å3_per_atom": 32.96, "magnetic_order": "none", "formation_energy_with_spin_orbit_eV_per_atom": -0.636, "band_gap_with_spin_orbit_eV": 0.0, "states_at_fermi_level_with_spin_orbit_per_eV_per_atom": 0.22, "dimensions_of_bonding": 3, "is_polar": false, "nearest_neighbours_Å": {"In–As": 2.7, "Sn–Sn": 2.98, "Ba–As": 3.18}, "neighbours": {"Ba": "2 As at 3.18 Å (86° apart), 1 In at 3.60 Å, 1 Ba at 3.78 Å and 5 Sn (3 at 3.78 and 2 at 3.92 Å)", "In": "1 As at 2.70 Å, 2 Sn at 3.25 Å and 2 In at 3.40 Å", "Sn": "2 Sn at 2.98 Å, 2 In at 3.25 Å and 5 Ba (3 at 3.78 and 2 at 3.92 Å) [1 more In at 3.81 Å]", "As": "2 In at 2.70 Å (180° apart) and 4 Ba at 3.18 Å [AsIn₂Ba₄ octahedron, angles 86 to 94°]"}, "lowest_mixture_of_other_formulas": [{"formula": "BaSn2", "space_group": "P-3m1", "share_of_atoms": 0.429, "formation_energy_eV_per_atom": -0.696, "structure_is_from": "the Materials Project"}, {"formula": "BaInAs", "space_group": "Pnma", "share_of_atoms": 0.214, "formation_energy_eV_per_atom": -1.012, "structure_is_from": "OQMD"}, {"formula": "BaIn4", "space_group": "I4/mmm", "share_of_atoms": 0.179, "formation_energy_eV_per_atom": -0.513, "structure_is_from": "the Materials Project"}, {"formula": "BaIn2As2", "space_group": "P6_3/mmc", "share_of_atoms": 0.179, "formation_energy_eV_per_atom": -0.806, "structure_is_by_analogy": true}], "energy_above_that_mixture_meV_per_atom": 116}, "notes_on_the_results": {"notes": ["The formation energy is relative to bcc Ba, tetragonal In, grey Sn and black As (not its usual form).", "No moments survive from a start with parallel spins."]}, "run_times": {"relaxation_and_ground_state": ["The learned potential PET-MAD, first guess at the structure, which DFT may not use (7 atoms): 11 s on 4 vCPUs (AMD EPYC).", "r²SCAN single point, 3 runs (7 atoms): from 6 s (144 k-points, light settings) to 20 s (48 k-points, spin-polarised) on 4 vCPUs, summing to 35 s.", "r²SCAN single point (7 atoms, 480 k-points): 15 s on 16 vCPUs (Intel Xeon).", "r²SCAN relaxation (7 atoms, 200 k-points, 8 steps): 12 s on 16 vCPUs (Intel Xeon).", "r²SCAN single point with band energies (7 atoms, 225 k-points, bands at 282 k-points): 21 s on 16 vCPUs (Intel Xeon).", "r²SCAN single point with density of states (7 atoms, 100 k-points, 800-point k-mesh for the density of states): 9 s on 16 vCPUs (AMD EPYC).", "r²SCAN+SOC single point with density of states (7 atoms, 100 k-points, 800-point k-mesh for the density of states): 38 s on 16 vCPUs (Intel Xeon).", "Together these used 28 vCPU-minutes."]}}